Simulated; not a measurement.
{"formula": "RbGeVBr6", "space_group": "P312", "property": "relaxed structure and formation energy", "method": {"name": "r²SCAN+U+rVV10 (U = 1 eV on V)", "program": "dft", "known_error": "On oxides and halides with a U in our tests, it missed measured formation enthalpies by 0.03 eV per atom and volumes by 2% on average. Its competing phases and elements may have used any of our builds. Put on one zero, their energies agreed within 0.13 meV per atom in nine of ten, but about one magnetic run in fifty ended in another state."}, "notes": ["A learned potential took the relaxation's first steps, and DFT finished it. No distortion of lower symmetry was looked for, except any that an order of spins or orbitals brings, so the crystal may be unstable against one.", "The hull is built from a list of measured and predicted phases of these elements, in the same method. Most of those were relaxed by a learned potential and then loosely by DFT, which in a few left the potential's cell as it was.", "The energies of the metals with a U, and of O₂, F₂ and Cl₂, each have a shift that is fitted to measured formation enthalpies.", "Our list of phases has no other structure of this formula, so none was compared.", "In our tests on five chlorides and bromides, the gap in r²SCAN with a U was up to 1.5 eV too narrow.", "r²SCAN+U+rVV10 can choose the wrong magnetic order, or give one to a crystal that really has none."], "caution": "Some of these results are doubtful; see the notes after them.", "structure": {"cell": {"a": 6.908, "c": 7.431}, "sites": [["Rb", "1a", 0, 0, 0], ["Ge", "1d", "1/3", "2/3", 0.5], ["V", "1f", "2/3", "1/3", 0.5], ["Br", "6l", 0.3757, 0.0233, 0.2993]], "relaxed_in": "r²SCAN+U+rVV10 (U = 1 eV on V)", "before_relaxation": {"source": "a calculated one from the Alexandria database", "space_group": "P312", "cell": {"a": 7.009, "c": 7.632}, "sites": [["Rb", "1a", 0, 0, 0], ["Ge", "1d", "1/3", "2/3", 0.5], ["V", "1f", "2/3", "1/3", 0.5], ["Br", "6l", 0.3809, 0.0243, 0.3051]]}}, "values": {"formation_energy_eV_per_atom": -1.075, "energy_above_hull_meV_per_atom": 75, "band_gap_eV": 0.61, "gap_is_direct": false, "least_direct_gap_eV": 0.62, "density_g_per_cm3": 3.72, "volume_Å3_per_atom": 34.12, "magnetic_order": "ferromagnetic", "kind_of_order_is_decided_in_this_method": false, "net_moment_μB_per_formula_unit": 2.0, "dimensions_of_bonding": 3, "is_polar": false, "nearest_neighbours_Å": {"V–Br": 2.56, "Ge–Br": 2.77, "Rb–Br": 3.36}, "neighbours": {"Rb": "6 Br at 3.36 Å [RbBr₆ octahedron, angles 81 to 102°]", "Ge": "6 Br at 2.77 Å [GeBr₆ octahedron, angles 79 to 94°]", "V": "6 Br at 2.56 Å [VBr₆ octahedron, angles 87 to 94°]", "Br": "1 V at 2.56 Å, 1 Ge at 2.77 Å (V–Br–Ge 97°) and 1 Rb at 3.36 Å"}, "shortest_distances_of_other_pairs_Å": {"Ge–V": 3.99}, "lowest_mixture_of_other_formulas": [{"formula": "GeBr4", "space_group": "Pa-3", "share_of_atoms": 0.278, "formation_energy_eV_per_atom": -0.67, "structure_is_from": "the Materials Project"}, {"formula": "RbVBr3", "space_group": "P6_3/mmc", "share_of_atoms": 0.278, "formation_energy_eV_per_atom": -1.558, "structure_is_from": "the Materials Project"}, {"formula": "RbGeBr3", "space_group": "P2_12_12_1", "share_of_atoms": 0.278, "formation_energy_eV_per_atom": -1.19, "structure_is_by_analogy": true}, {"formula": "VBr2", "space_group": "P-3m1", "share_of_atoms": 0.167, "formation_energy_eV_per_atom": -1.209, "structure_is_from": "the Materials Project"}], "energy_above_that_mixture_meV_per_atom": 75}, "notes_on_the_results": {"notes": ["Another state ties with parallel spins, which are shown by convention.", "Through its 6 Br, Ge shares edges with 3 V. Through its 6 Br, V shares edges with 3 Ge. That count leaves out Rb.", "The formation energy is relative to bcc Rb, diamond Ge, V's fitted energy and solid Br₂.", "The RbGeBr₃ in the mixture lies 4 meV per atom below a measured form, which is in space group Pna2_1 (COD 1541040).", "The magnetic order is undecided, since the lowest states are too close to rank with confidence.", "Occupations of the d shells' natural orbitals, out of 1 for each spin, with U = 1 eV on V: V, majority 0.99 × 2, 0.29 × 2, 0.21 and minority 0.23 × 2, 0.09, 0.06 × 2.", "The electrons with a U may settle in several states, and this is the lowest that a search found in this cell.", "The band gap is indirect, from a point near k = (0.67, −0.33, 0.17) to a point near k = (0.34, 0.32, 0.05). At their nearest, the two edges' k-points lie 0.18 Å⁻¹ apart. Both edges of the gap belong to the majority spin. The least direct gap within one spin lies at a point near k = (0.66, −0.32, 0.04). Here k is in the reciprocal axes of the conventional cell."]}, "run_times": {"relaxation_and_ground_state": ["The learned potential PET-OMat, first guess at the structure, which DFT may not use (9 atoms): 11 s on 4 vCPUs (AMD EPYC).", "r²SCAN+U+rVV10 single point, 10 runs (9 atoms): from 6 s (3×3×3 k-mesh, spin-polarised, light settings) to 23 s (144 k-points, spin-polarised, light settings) on 4 vCPUs, summing to 2.6 min.", "r²SCAN+U+rVV10 single point, 7 runs (spin-polarised): from 7 s (18 atoms, 75 k-points) to 98 s (36 atoms, 36 k-points, light settings) on 16 vCPUs, summing to 2.6 min.", "r²SCAN+U+rVV10 search for the lowest filling of the orbitals, 2 runs (9 atoms, 12 k-points, spin-polarised, light settings): 19 to 89 s each on 4 vCPUs (Intel Xeon).", "r²SCAN+U+rVV10 relaxation (9 atoms, 81 k-points, spin-polarised, 7 steps): 11 s on 16 vCPUs (AMD EPYC).", "r²SCAN+U+rVV10 single point with band energies, 3 runs (9 atoms, 150 k-points, spin-polarised): from 11 s (bands at 69 k-points) to 15 s (bands at 33 k-points) on 16 vCPUs (AMD EPYC), summing to 40 s.", "Together these used 73 vCPU-minutes."]}}